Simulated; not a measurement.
{"formula": "K2OsO2(OH)4", "space_group": "I4/mmm", "property": "Bader charges", "method": {"name": "r²SCAN, with Bader's analysis of the density", "program": "our DFT code", "known_error": "In our tests on over 100 crystals, our DFT code's and VASP's mean charges of an element differed by 0.01 e in the median, and by about 0.3 e at most, in perchlorates, where our DFT code's match a calculation with all the electrons."}, "notes": ["Sites are numbered by element in the order of the structure's list, and are given only where an element's atoms differ by 0.05 e or more.", "A Bader charge is not an oxidation state: in a salt it's usually smaller, and in an alloy it also counts how the atoms share the space.", "Our own script averages the atoms' charges, and gives any maximum of the density on a bond between two like atoms of a non-metal or metalloid to those atoms.", "The values leave out spin–orbit coupling."], "caution": "The crystal's structure or ground state is in some doubt; see the notes after the results.", "structure": {"cell": {"a": 6.366, "c": 6.841}, "sites": [["K", "4d", 0, 0.5, 0.25], ["Os", "2a", 0, 0, 0], ["O", "4e", 0, 0, 0.2594], ["O", "8h", 0.2198, 0.2198, 0], ["H", "8h", 0.3261, 0.3261, 0]], "relaxed_in": "r²SCAN", "starting_structure": "a calculated one from the Materials Project"}, "values": {"mean_charges_e": {"K": 0.86, "Os": 2.71, "O": -1.16, "H": 0.63}, "charges_of_unlike_sites_e": {"O1": -0.92, "O2": -1.28}, "mean_basin_volumes_Å3": {"K": 17.2, "Os": 9.8, "O": 14.5, "H": 1.9}}, "ground_state": {"method": "r²SCAN", "program": "our DFT code", "energy_above_hull_meV_per_atom": 250, "magnetic_order": "none"}, "notes_on_the_results": {"notes": ["The remaining notes are on the crystal's structure and ground state.", "In r²SCAN, a gap as narrow as this crystal's is often half the real one, or less."]}, "run_times": {"this_property": ["Our DFT code, r²SCAN single point with Bader charges (13 atoms, 256 k-points): 14 s on 4 vCPUs (AMD EPYC)."]}}